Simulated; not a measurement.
{"material": "amorphous Mg₀.₉P₀.₁O₁.₁₅ on Si", "family": "amorphous insulators on silicon, germanium and other cubic channels", "design": {"channel": "Si", "host": "Mg", "guest": "P", "share": 0.1, "nitrogen": 0}, "what": "one periodic stack of amorphous Mg₀.₉P₀.₁O₁.₁₅ and Si(001), with two interfaces", "formula": "Mg59O90P6Si88", "method": "A stack is periodic, with two abrupt interfaces on Si(001), and has no native oxide, interlayer, hydrogen or fixed charge. The insulator has just enough extra anions to take the electrons of the faces' cut bonds. The insulator was melted and quenched between the faces by the learned potential PET-MAD, with every mass set to 25 u, under restraints that keep the channel whole, its back bonds free of anions, the anions apart and the film unpolarised. Then r²SCAN relaxed it for up to about eight steps at one k-point, with the channel's inner planes held, and lined up the two sides by the potentials at their atoms. The insulator's edges are medians over 6 cells of the glass alone, which PET-MAD quenched and r²SCAN relaxed. They are from PBE0 with 1/ε∞ of exact exchange, in one snapshot of PET-MAD's zero-point and 300 K vibrations. The channel's edges are HSE06's at r²SCAN's lattice, with the valence edge raised as spin–orbit coupling raises r²SCAN's. The code is our DFT code, but for the channel's lattice and spin–orbit shift and the glass's ε∞, which are VASP's.", "check_against_measurements": {"summary": "This method failed its check, against internal photoemission from one group on 12 channels and photoemission from seven groups on silicon. Between channels, a change in the insulator's conduction edge over the channel's valence edge was 0.68 eV off (root mean square), where 0.5 was allowed and predicting no change gives 0.70. A change of insulator was 0.69 eV off for electrons, against 0.64, and 0.87 for holes, against 0.92. Without silica, both were about twice as far off as predicting no change. Against internal photoemission, the conduction edges of insulators other than silica lay 0.5 eV too low on silicon, on average, and 0.5 eV too high on germanium. Barriers for holes were 0.7 eV too high on average, and Al₂O₃'s and HfO₂'s on silicon 0.9 to 2.3 eV too high. Nine of the alloy channels weren't compared, SiGe among them. The channel's gap, which the barrier for electrons subtracts, is unchecked, as are the density, the permittivity and the bonds.", "properties": {}}, "caveats": ["The potential feels no long-range field, and it sets where the ions near the interface end up, and so the interface's dipole. Melting eight pairs again in r²SCAN moved their mean barriers by up to 0.7 eV, and the standard errors leave that out.", "A stack has a gap if r²SCAN gives it over 0.3 eV at its one k-point. The others are averaged in, and the mean is unsound if they are the majority.", "By our own rule, a cell is partly crystallised if its cations' strongest Bragg peak is over half a perfect crystal's. Glassy ones have 0.15 to 0.4 of it, and some lie between.", "The hybrid's gaps of these glasses can miss those of real films by about 2 eV either way. Silica's is 9.9 eV against a measured 8.9 (Afanas'ev and Stesmans, 2000)."], "against_photoemission": "This very pair wasn't compared. In the check's MgO on Si, the insulator's conduction edge over the channel's valence edge is 0.80 eV below one group's measured value, and the barrier for holes is 0.31 eV above what follows from that group's gap of the insulator. This design may miss by another amount.", "this_stack": {"electron_barrier_ev": 1.547, "hole_barrier_ev": 3.615, "r2scan_gap_at_one_k_point_ev": 1.121}, "mean_of_all_stacks": {"electron_barrier_ev": 1.872, "hole_barrier_ev": 3.289, "percent_with_a_gap": 60.0}, "partly_crystallised": false, "strongest_bragg_peak_of_the_cations": 0.334, "mean_atom_of_the_channel_faces": {"bonds_to_insulator_anions": 2.0, "bonds_to_insulator_cations": 0.125, "bonds_along_the_face": 0.0, "share_with_under_four_bonds": 0.0}, "largest_force_left_ev_angstrom": 0.082, "quench_ps": 15.0, "structure_from_learned_potential": {"lattice_angstrom": [[10.88, 0.0, 0.0], [0.0, 10.88, 0.0], [0.0, 0.0, 31.411]], "sites_fractional": [["Si", 0.9747, 0.9711, 0.4287], ["Si", 0.2729, 0.2746, 0.4346], ["Si", 0.0252, 0.5195, 0.4345], ["Si", 0.2283, 0.735, 0.4327], ["Si", 0.5115, 0.0171, 0.4325], ["Si", 0.7102, 0.2269, 0.4334], ["Si", 0.4771, 0.4886, 0.4439], ["Si", 0.7757, 0.7587, 0.4336], ["Si", 0.1267, 0.3746, 0.3913], ["Si", 0.3734, 0.1289, 0.3901], ["Si", 0.1196, 0.8688, 0.3868], ["Si", 0.3784, 0.6261, 0.394], ["Si", 0.616, 0.3826, 0.3939], ["Si", 0.8675, 0.1261, 0.3922], ["Si", 0.6246, 0.869, 0.3932], ["Si", 0.8834, 0.624, 0.3889], ["Si", 0.9984, 0.2492, 0.3484], ["Si", 0.2492, 0.0003, 0.3472], ["Si", 0.9987, 0.7469, 0.3435], ["Si", 0.2523, 0.5018, 0.348], ["Si", 0.5001, 0.2535, 0.347], ["Si", 0.7459, 0.9981, 0.3477], ["Si", 0.4999, 0.7486, 0.3483], ["Si", 0.7494, 0.4988, 0.3486], ["Si", 0.125, 0.125, 0.3031], ["Si", 0.375, 0.375, 0.3031], ["Si", 0.125, 0.625, 0.3031], ["Si", 0.375, 0.875, 0.3031], ["Si", 0.625, 0.125, 0.3031], ["Si", 0.875, 0.375, 0.3031], ["Si", 0.625, 0.625, 0.3031], ["Si", 0.875, 0.875, 0.3031], ["Si", 0.0, 0.0, 0.2598], ["Si", 0.25, 0.25, 0.2598], ["Si", 0.0, 0.5, 0.2598], ["Si", 0.25, 0.75, 0.2598], ["Si", 0.5, 0.0, 0.2598], ["Si", 0.75, 0.25, 0.2598], ["Si", 0.5, 0.5, 0.2598], ["Si", 0.75, 0.75, 0.2598], ["Si", 0.125, 0.375, 0.2165], ["Si", 0.375, 0.125, 0.2165], ["Si", 0.125, 0.875, 0.2165], ["Si", 0.375, 0.625, 0.2165], ["Si", 0.625, 0.375, 0.2165], ["Si", 0.875, 0.125, 0.2165], ["Si", 0.625, 0.875, 0.2165], ["Si", 0.875, 0.625, 0.2165], ["Si", 0.0, 0.25, 0.1732], ["Si", 0.25, 0.0, 0.1732], ["Si", 0.0, 0.75, 0.1732], ["Si", 0.25, 0.5, 0.1732], ["Si", 0.5, 0.25, 0.1732], ["Si", 0.75, 0.0, 0.1732], ["Si", 0.5, 0.75, 0.1732], ["Si", 0.75, 0.5, 0.1732], ["Si", 0.125, 0.125, 0.1299], ["Si", 0.375, 0.375, 0.1299], ["Si", 0.125, 0.625, 0.1299], ["Si", 0.375, 0.875, 0.1299], ["Si", 0.625, 0.125, 0.1299], ["Si", 0.875, 0.375, 0.1299], ["Si", 0.625, 0.625, 0.1299], ["Si", 0.875, 0.875, 0.1299], ["Si", 0.003, 0.9991, 0.0848], ["Si", 0.2495, 0.2513, 0.0864], ["Si", 0.0024, 0.5012, 0.0866], ["Si", 0.2485, 0.7523, 0.0844], ["Si", 0.5039, 0.0021, 0.0876], ["Si", 0.7489, 0.2455, 0.0874], ["Si", 0.4989, 0.5043, 0.0861], ["Si", 0.7535, 0.7456, 0.086], ["Si", 0.1302, 0.3825, 0.0428], ["Si", 0.3861, 0.1334, 0.0453], ["Si", 0.1345, 0.8845, 0.0382], ["Si", 0.3719, 0.6257, 0.0402], ["Si", 0.6298, 0.3766, 0.0461], ["Si", 0.8699, 0.1213, 0.0424], ["Si", 0.6309, 0.8786, 0.0448], ["Si", 0.8812, 0.6226, 0.0415], ["Si", 0.9875, 0.2646, 0.006], ["Si", 0.2909, 0.0014, 0.9979], ["Si", 0.9899, 0.7665, 0.9991], ["Si", 0.2681, 0.4838, 0.9934], ["Si", 0.4856, 0.2814, 0.0019], ["Si", 0.7734, 0.9697, 0.9972], ["Si", 0.4895, 0.7733, 0.0042], ["Si", 0.7739, 0.4701, 0.0015], ["O", 0.5368, 0.8686, 0.733], ["Mg", 0.2787, 0.8207, 0.6796], ["Mg", 0.1687, 0.0393, 0.5905], ["O", 0.1495, 0.2295, 0.5614], ["Mg", 0.1887, 0.0786, 0.6794], ["Mg", 0.1501, 0.6307, 0.7245], ["Mg", 0.637, 0.6317, 0.9221], ["O", 0.9445, 0.7682, 0.622], ["Mg", 0.02, 0.3231, 0.8316], ["Mg", 0.8896, 0.6171, 0.5133], ["O", 0.7297, 0.2957, 0.481], ["O", 0.0308, 0.7166, 0.9528], ["O", 0.7583, 0.6859, 0.8782], ["O", 0.3753, 0.3783, 0.9887], ["O", 0.7895, 0.7054, 0.5562], ["O", 0.0256, 0.1642, 0.6211], ["O", 0.4598, 0.9956, 0.8868], ["O", 0.3247, 0.2616, 0.8789], ["O", 0.5439, 0.2408, 0.9566], ["Mg", 0.7339, 0.5181, 0.8548], ["O", 0.5066, 0.1304, 0.7046], ["O", 0.2221, 0.2208, 0.4793], ["Mg", 0.8944, 0.1084, 0.5725], ["Mg", 0.1852, 0.6906, 0.9167], ["O", 0.8002, 0.9691, 0.595], ["Mg", 0.5954, 0.5129, 0.7634], ["Mg", 0.5554, 0.4993, 0.6391], ["P", 0.7969, 0.3058, 0.5239], ["O", 0.0723, 0.7426, 0.8687], ["Mg", 0.3211, 0.9092, 0.8555], ["P", 0.8038, 0.0185, 0.9037], ["O", 0.6673, 0.3462, 0.7319], ["Mg", 0.4275, 0.5024, 0.5491], ["O", 0.0435, 0.2045, 0.9641], ["O", 0.2253, 0.5235, 0.9455], ["O", 0.5513, 0.744, 0.9581], ["O", 0.7831, 0.8689, 0.7804], ["O", 0.546, 0.6069, 0.582], ["O", 0.8724, 0.8712, 0.447], ["Mg", 0.5368, 0.0753, 0.8383], ["O", 0.9869, 0.8428, 0.6965], ["Mg", 0.7638, 0.6786, 0.6147], ["O", 0.4169, 0.8331, 0.6429], ["Mg", 0.3182, 0.2206, 0.5311], ["O", 0.3898, 0.8842, 0.9869], ["O", 0.9161, 0.231, 0.5207], ["O", 0.9707, 0.4876, 0.4801], ["O", 0.2729, 0.9949, 0.5349], ["O", 0.5508, 0.313, 0.6318], ["O", 0.4084, 0.3322, 0.5643], ["O", 0.1319, 0.9088, 0.6404], ["Mg", 0.6904, 0.9744, 0.7341], ["O", 0.8825, 0.3676, 0.985], ["P", 0.4133, 0.9774, 0.5248], ["Mg", 0.7054, 0.7294, 0.8108], ["O", 0.0346, 0.686, 0.7664], ["O", 0.908, 0.9261, 0.896], ["Mg", 0.4395, 0.0228, 0.6537], ["Mg", 0.5395, 0.7574, 0.6841], ["O", 0.1791, 0.0291, 0.8699], ["O", 0.7597, 0.5541, 0.7947], ["O", 0.594, 0.0422, 0.62], ["O", 0.8491, 0.1488, 0.9096], ["O", 0.5089, 0.539, 0.4918], ["O", 0.8781, 0.8655, 0.9901], ["Mg", 0.5547, 0.2159, 0.5784], ["Mg", 0.4254, 0.7522, 0.7674], ["O", 0.9249, 0.4038, 0.7352], ["O", 0.3438, 0.757, 0.8946], ["Mg", 0.0213, 0.1238, 0.7678], ["O", 0.4367, 0.9675, 0.4757], ["O", 0.3689, 0.4905, 0.6464], ["O", 0.7456, 0.5208, 0.6417], ["Mg", 0.9179, 0.8356, 0.5626], ["Mg", 0.3737, 0.5292, 0.7061], ["O", 0.2992, 0.5084, 0.8461], ["O", 0.7933, 0.4381, 0.5395], ["O", 0.7409, 0.6788, 0.4748], ["Mg", 0.2194, 0.5427, 0.619], ["O", 0.2825, 0.7878, 0.8072], ["Mg", 0.8115, 0.2736, 0.7595], ["Mg", 0.4556, 0.3739, 0.8489], ["Mg", 0.4215, 0.7394, 0.5884], ["Mg", 0.9187, 0.7389, 0.9008], ["P", 0.0797, 0.2855, 0.6008], ["O", 0.299, 0.1182, 0.6315], ["O", 0.759, 0.0125, 0.673], ["P", 0.7055, 0.9598, 0.6311], ["O", 0.0299, 0.7399, 0.5259], ["O", 0.7281, 0.9851, 0.945], ["Mg", 0.4348, 0.1573, 0.9141], ["O", 0.2493, 0.7885, 0.4803], ["O", 0.0247, 0.9949, 0.5533], ["Mg", 0.4234, 0.6349, 0.854], ["Mg", 0.0523, 0.9185, 0.8532], ["Mg", 0.1772, 0.6493, 0.5152], ["O", 0.556, 0.5089, 0.8823], ["O", 0.0663, 0.4863, 0.8152], ["Mg", 0.7989, 0.3796, 0.607], ["Mg", 0.2514, 0.4187, 0.7923], ["O", 0.696, 0.5041, 0.9596], ["O", 0.3615, 0.0377, 0.8031], ["Mg", 0.1546, 0.152, 0.9169], ["O", 0.3761, 0.3761, 0.4516], ["O", 0.6156, 0.117, 0.4483], ["Mg", 0.3619, 0.3119, 0.6267], ["O", 0.448, 0.3803, 0.7847], ["Mg", 0.451, 0.8638, 0.9259], ["O", 0.2844, 0.0769, 0.9538], ["Mg", 0.071, 0.1586, 0.5047], ["Mg", 0.2509, 0.1569, 0.8321], ["Mg", 0.9049, 0.1392, 0.6823], ["P", 0.0411, 0.8035, 0.6543], ["O", 0.8488, 0.0999, 0.7426], ["O", 0.2167, 0.4646, 0.7317], ["O", 0.6734, 0.8236, 0.6406], ["O", 0.4652, 0.8651, 0.5462], ["Mg", 0.6274, 0.3681, 0.9184], ["O", 0.5352, 0.6647, 0.8046], ["Mg", 0.4414, 0.0161, 0.7466], ["Mg", 0.12, 0.8954, 0.5084], ["O", 0.5491, 0.5827, 0.7045], ["Mg", 0.7914, 0.4271, 0.6926], ["O", 0.0549, 0.0187, 0.4683], ["O", 0.2819, 0.6123, 0.5651], ["O", 0.4677, 0.1021, 0.5383], ["O", 0.7233, 0.0222, 0.8631], ["Mg", 0.2224, 0.4104, 0.892], ["O", 0.0688, 0.1707, 0.7091], ["O", 0.1434, 0.6121, 0.4478], ["O", 0.5753, 0.2414, 0.8678], ["Mg", 0.9299, 0.3099, 0.9228], ["O", 0.7949, 0.3823, 0.8882], ["O", 0.0779, 0.3047, 0.889], ["O", 0.6192, 0.0955, 0.7833], ["O", 0.0478, 0.9601, 0.7912], ["Mg", 0.9488, 0.8399, 0.7578], ["O", 0.877, 0.2137, 0.8151], ["O", 0.7328, 0.2325, 0.5615], ["Mg", 0.7539, 0.2301, 0.8601], ["Mg", 0.1428, 0.6552, 0.8201], ["O", 0.8056, 0.2718, 0.6588], ["O", 0.3173, 0.6966, 0.7212], ["Mg", 0.2201, 0.9272, 0.7743], ["Mg", 0.9336, 0.539, 0.7778], ["O", 0.9766, 0.3733, 0.5911], ["Mg", 0.6401, 0.6449, 0.5265], ["Mg", 0.7938, 0.042, 0.8015], ["O", 0.174, 0.356, 0.6281], ["O", 0.2808, 0.9685, 0.7168], ["Mg", 0.0935, 0.3376, 0.729], ["Mg", 0.5368, 0.2453, 0.7559], ["O", 0.1315, 0.6893, 0.6613], ["Mg", 0.6373, 0.222, 0.6744], ["O", 0.1463, 0.2513, 0.7912]]}, "structure_after_r2scan": {"lattice_angstrom": [[10.88, 0.0, 0.0], [0.0, 10.88, 0.0], [0.0, 0.0, 31.411]], "sites_fractional": [["Si", 0.9731, 0.9712, 0.4278], ["Si", 0.2721, 0.2742, 0.4336], ["Si", 0.0237, 0.5186, 0.4331], ["Si", 0.226, 0.7343, 0.4316], ["Si", 0.5105, 0.017, 0.4315], ["Si", 0.7092, 0.2258, 0.4324], ["Si", 0.4755, 0.4888, 0.4421], ["Si", 0.7744, 0.7596, 0.4326], ["Si", 0.1251, 0.3732, 0.3908], ["Si", 0.3723, 0.1282, 0.3898], ["Si", 0.1182, 0.8693, 0.3863], ["Si", 0.3777, 0.6278, 0.3933], ["Si", 0.6156, 0.3824, 0.3935], ["Si", 0.8671, 0.127, 0.392], ["Si", 0.6231, 0.8688, 0.3928], ["Si", 0.8818, 0.6243, 0.3886], ["Si", 0.9978, 0.2487, 0.3477], ["Si", 0.2487, 0.9996, 0.3467], ["Si", 0.9982, 0.7461, 0.3433], ["Si", 0.2515, 0.5014, 0.3476], ["Si", 0.4997, 0.2529, 0.3467], ["Si", 0.7455, 0.998, 0.3475], ["Si", 0.4998, 0.7487, 0.3474], ["Si", 0.7492, 0.4984, 0.348], ["Si", 0.125, 0.125, 0.3031], ["Si", 0.375, 0.375, 0.3031], ["Si", 0.125, 0.625, 0.3031], ["Si", 0.375, 0.875, 0.3031], ["Si", 0.625, 0.125, 0.3031], ["Si", 0.875, 0.375, 0.3031], ["Si", 0.625, 0.625, 0.3031], ["Si", 0.875, 0.875, 0.3031], ["Si", 0.0, 0.0, 0.2598], ["Si", 0.25, 0.25, 0.2598], ["Si", 0.0, 0.5, 0.2598], ["Si", 0.25, 0.75, 0.2598], ["Si", 0.5, 0.0, 0.2598], ["Si", 0.75, 0.25, 0.2598], ["Si", 0.5, 0.5, 0.2598], ["Si", 0.75, 0.75, 0.2598], ["Si", 0.125, 0.375, 0.2165], ["Si", 0.375, 0.125, 0.2165], ["Si", 0.125, 0.875, 0.2165], ["Si", 0.375, 0.625, 0.2165], ["Si", 0.625, 0.375, 0.2165], ["Si", 0.875, 0.125, 0.2165], ["Si", 0.625, 0.875, 0.2165], ["Si", 0.875, 0.625, 0.2165], ["Si", 0.0, 0.25, 0.1732], ["Si", 0.25, 0.0, 0.1732], ["Si", 0.0, 0.75, 0.1732], ["Si", 0.25, 0.5, 0.1732], ["Si", 0.5, 0.25, 0.1732], ["Si", 0.75, 0.0, 0.1732], ["Si", 0.5, 0.75, 0.1732], ["Si", 0.75, 0.5, 0.1732], ["Si", 0.125, 0.125, 0.1299], ["Si", 0.375, 0.375, 0.1299], ["Si", 0.125, 0.625, 0.1299], ["Si", 0.375, 0.875, 0.1299], ["Si", 0.625, 0.125, 0.1299], ["Si", 0.875, 0.375, 0.1299], ["Si", 0.625, 0.625, 0.1299], ["Si", 0.875, 0.875, 0.1299], ["Si", 0.0023, 0.9986, 0.0847], ["Si", 0.2495, 0.2515, 0.0864], ["Si", 0.0022, 0.5009, 0.0865], ["Si", 0.2485, 0.7522, 0.0843], ["Si", 0.5033, 0.0024, 0.0875], ["Si", 0.7485, 0.2451, 0.0873], ["Si", 0.4989, 0.5037, 0.0859], ["Si", 0.7534, 0.7458, 0.0859], ["Si", 0.1294, 0.3812, 0.0424], ["Si", 0.3849, 0.1329, 0.0449], ["Si", 0.1332, 0.884, 0.0379], ["Si", 0.3714, 0.6246, 0.0398], ["Si", 0.6287, 0.3757, 0.0457], ["Si", 0.8688, 0.1199, 0.0421], ["Si", 0.6292, 0.8777, 0.0445], ["Si", 0.8799, 0.6222, 0.0412], ["Si", 0.9866, 0.263, 0.0058], ["Si", 0.2895, 0.9999, 0.998], ["Si", 0.989, 0.7655, 0.9991], ["Si", 0.2679, 0.4819, 0.9933], ["Si", 0.4849, 0.2801, 0.0013], ["Si", 0.7728, 0.9673, 0.9971], ["Si", 0.4882, 0.7727, 0.0036], ["Si", 0.7734, 0.4691, 0.0012], ["O", 0.5334, 0.8667, 0.7315], ["Mg", 0.2759, 0.8158, 0.6794], ["Mg", 0.1656, 0.034, 0.59], ["O", 0.1471, 0.2256, 0.5607], ["Mg", 0.1861, 0.0759, 0.6785], ["Mg", 0.1488, 0.6247, 0.7243], ["Mg", 0.6364, 0.6304, 0.922], ["O", 0.9424, 0.7645, 0.6212], ["Mg", 0.0173, 0.3222, 0.8314], ["Mg", 0.8864, 0.6143, 0.5125], ["O", 0.73, 0.2954, 0.4797], ["O", 0.0303, 0.715, 0.9526], ["O", 0.7577, 0.6843, 0.8778], ["O", 0.3746, 0.3764, 0.987], ["O", 0.7866, 0.7023, 0.5554], ["O", 0.0257, 0.1583, 0.6208], ["O", 0.4571, 0.9937, 0.8857], ["O", 0.3238, 0.2587, 0.8783], ["O", 0.5424, 0.239, 0.9557], ["Mg", 0.7336, 0.5159, 0.8547], ["O", 0.4998, 0.131, 0.7037], ["O", 0.2219, 0.2199, 0.4785], ["Mg", 0.8924, 0.1048, 0.5719], ["Mg", 0.1838, 0.6899, 0.9168], ["O", 0.7961, 0.9666, 0.5941], ["Mg", 0.5934, 0.5104, 0.763], ["Mg", 0.5543, 0.4958, 0.638], ["P", 0.7963, 0.3031, 0.523], ["O", 0.0695, 0.7414, 0.8684], ["Mg", 0.3177, 0.9075, 0.8546], ["P", 0.8013, 0.0176, 0.9035], ["O", 0.665, 0.3426, 0.731], ["Mg", 0.4255, 0.4983, 0.5477], ["O", 0.042, 0.2039, 0.9635], ["O", 0.2245, 0.5216, 0.9452], ["O", 0.5491, 0.7435, 0.9572], ["O", 0.78, 0.8654, 0.7797], ["O", 0.5428, 0.603, 0.5806], ["O", 0.8703, 0.8723, 0.446], ["Mg", 0.5342, 0.0759, 0.8379], ["O", 0.9829, 0.8449, 0.6954], ["Mg", 0.7637, 0.6754, 0.6141], ["O", 0.4127, 0.8279, 0.6421], ["Mg", 0.3165, 0.2145, 0.531], ["O", 0.388, 0.8831, 0.9863], ["O", 0.9149, 0.2281, 0.5193], ["O", 0.9704, 0.487, 0.4791], ["O", 0.2712, 0.9911, 0.5336], ["O", 0.5514, 0.3094, 0.6303], ["O", 0.408, 0.3277, 0.563], ["O", 0.1305, 0.9035, 0.639], ["Mg", 0.6886, 0.9701, 0.7334], ["O", 0.882, 0.3667, 0.9848], ["P", 0.4114, 0.9724, 0.5236], ["Mg", 0.7034, 0.7269, 0.811], ["O", 0.031, 0.6833, 0.7649], ["O", 0.9045, 0.9247, 0.8955], ["Mg", 0.435, 0.0177, 0.6534], ["Mg", 0.5362, 0.7536, 0.6832], ["O", 0.1754, 0.0269, 0.8693], ["O", 0.7576, 0.551, 0.7943], ["O", 0.5889, 0.0372, 0.6192], ["O", 0.848, 0.1474, 0.9092], ["O", 0.507, 0.5388, 0.4901], ["O", 0.8768, 0.8633, 0.9881], ["Mg", 0.5537, 0.2094, 0.5777], ["Mg", 0.4219, 0.7503, 0.7668], ["O", 0.9232, 0.4001, 0.7346], ["O", 0.341, 0.7561, 0.8938], ["Mg", 0.016, 0.1211, 0.768], ["O", 0.4353, 0.9651, 0.4743], ["O", 0.3684, 0.4868, 0.6457], ["O", 0.7447, 0.5172, 0.6407], ["Mg", 0.9154, 0.8321, 0.5618], ["Mg", 0.3735, 0.524, 0.7058], ["O", 0.3002, 0.5039, 0.8462], ["O", 0.7921, 0.4348, 0.5388], ["O", 0.7386, 0.6799, 0.4738], ["Mg", 0.2185, 0.5386, 0.6187], ["O", 0.2777, 0.787, 0.806], ["Mg", 0.8083, 0.2706, 0.7589], ["Mg", 0.4536, 0.3732, 0.8485], ["Mg", 0.4191, 0.7353, 0.5877], ["Mg", 0.9167, 0.7385, 0.9014], ["P", 0.0783, 0.2803, 0.6006], ["O", 0.2967, 0.1136, 0.6301], ["O", 0.754, 0.0101, 0.6721], ["P", 0.7015, 0.9565, 0.6302], ["O", 0.0267, 0.7372, 0.5245], ["O", 0.7255, 0.9852, 0.9449], ["Mg", 0.4321, 0.1544, 0.914], ["O", 0.2466, 0.7862, 0.4794], ["O", 0.0217, 0.9913, 0.5523], ["Mg", 0.4223, 0.6322, 0.8542], ["Mg", 0.0487, 0.9166, 0.8527], ["Mg", 0.1743, 0.6465, 0.5142], ["O", 0.5557, 0.5076, 0.8819], ["O", 0.0661, 0.4845, 0.8141], ["Mg", 0.7959, 0.3748, 0.6065], ["Mg", 0.248, 0.417, 0.7924], ["O", 0.6967, 0.5018, 0.9588], ["O", 0.3571, 0.0363, 0.8023], ["Mg", 0.1517, 0.1489, 0.9167], ["O", 0.3731, 0.378, 0.4499], ["O", 0.6142, 0.1167, 0.4477], ["Mg", 0.362, 0.3083, 0.6258], ["O", 0.4479, 0.3806, 0.7838], ["Mg", 0.4475, 0.8631, 0.9255], ["O", 0.2825, 0.0731, 0.9531], ["Mg", 0.0704, 0.1571, 0.504], ["Mg", 0.2475, 0.155, 0.8321], ["Mg", 0.9025, 0.1345, 0.6819], ["P", 0.038, 0.8009, 0.6539], ["O", 0.8439, 0.0967, 0.742], ["O", 0.2162, 0.4591, 0.7312], ["O", 0.6703, 0.8199, 0.6395], ["O", 0.4623, 0.8582, 0.5441], ["Mg", 0.6274, 0.366, 0.918], ["O", 0.5323, 0.6652, 0.8046], ["Mg", 0.4394, 0.0146, 0.7461], ["Mg", 0.1168, 0.8929, 0.5076], ["O", 0.5488, 0.5792, 0.7037], ["Mg", 0.789, 0.4228, 0.6918], ["O", 0.054, 0.0175, 0.4674], ["O", 0.2786, 0.6073, 0.564], ["O", 0.4669, 0.0961, 0.5374], ["O", 0.7203, 0.0217, 0.863], ["Mg", 0.2219, 0.4076, 0.8923], ["O", 0.0661, 0.166, 0.709], ["O", 0.1431, 0.61, 0.4457], ["O", 0.5748, 0.2415, 0.8666], ["Mg", 0.9296, 0.3086, 0.9227], ["O", 0.7958, 0.38, 0.8873], ["O", 0.0771, 0.3028, 0.8883], ["O", 0.6142, 0.0919, 0.7823], ["O", 0.0444, 0.9568, 0.7906], ["Mg", 0.9456, 0.8373, 0.7568], ["O", 0.8753, 0.2109, 0.8142], ["O", 0.7312, 0.2284, 0.5599], ["Mg", 0.7533, 0.2279, 0.8598], ["Mg", 0.1379, 0.6559, 0.8193], ["O", 0.8039, 0.2674, 0.658], ["O", 0.3156, 0.6912, 0.7208], ["Mg", 0.2169, 0.9276, 0.7735], ["Mg", 0.9314, 0.5357, 0.777], ["O", 0.9737, 0.3661, 0.5908], ["Mg", 0.636, 0.6461, 0.5255], ["Mg", 0.7885, 0.0386, 0.8009], ["O", 0.1727, 0.3519, 0.6274], ["O", 0.2783, 0.9647, 0.7157], ["Mg", 0.0919, 0.3328, 0.729], ["Mg", 0.5333, 0.244, 0.7551], ["O", 0.1261, 0.6859, 0.6617], ["Mg", 0.6347, 0.2181, 0.6736], ["O", 0.143, 0.2483, 0.791]]}, "definitions": "The barrier for holes is the channel's valence edge less the insulator's, and that for electrons is the insulator's conduction edge less the channel's. By our own rule, the glass's valence edge passes over one filled level for every 20 anions, which in oxides usually puts it 0.2 to 0.7 eV under the highest, and with nitrogen can put it further. Its conduction edge passes over up to as many empty levels that are spread over fewer than ten atoms.", "run_times": ["r²SCAN and HSE06 on the channel's crystal in our DFT code (8 atoms): 26 s on 16 vCPUs (Intel Xeon).", "melt, quench and vibrations of the glass with PET-MAD, 6 runs (129 atoms): 1,423 to 2,950 s each on 4 vCPUs (AMD EPYC, Intel Xeon).", "r²SCAN relaxation of the glass in our DFT code, 6 runs (129 atoms): 160 to 413 s each on 16 vCPUs (Intel Xeon).", "levels of the glass in our DFT code, once with HSE06 and twice with dielectric-dependent PBE0, 6 runs (129 atoms): 601 to 779 s each on 16 vCPUs (Intel Xeon).", "melt and quench of the insulator on the channel with PET-MAD, 10 runs (243 atoms): 564 to 1,978 s each on 16 vCPUs (AMD EPYC, Intel Xeon).", "r²SCAN relaxation of the stack in our DFT code, 10 runs (243 atoms): 98 to 463 s each on 16 vCPUs (AMD EPYC, Intel Xeon)."]}